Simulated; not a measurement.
{"formula": "V2Pd9In", "space_group": "P4/mmm", "property": "Bader charges", "method": {"name": "r²SCAN, with Bader's analysis of the density", "program": "our DFT code", "known_error": "In our tests on over 100 crystals, our DFT code's and VASP's mean charges of an element differed by 0.01 e in the median, and by about 0.3 e at most, in perchlorates, where our DFT code's match a calculation with all the electrons."}, "notes": ["Sites are numbered by element in the order of the structure's list, and are given only where an element's atoms differ by 0.05 e or more.", "A Bader charge is not an oxidation state: in a salt it's usually smaller, and in an alloy it also counts how the atoms share the space.", "Our own script averages the atoms' charges, and gives any maximum of the density on a bond between two like atoms of a non-metal or metalloid to those atoms.", "Electrons between the atoms, as in an electride, count as an atom's unless the density has a maximum there.", "The remaining notes are on the crystal's structure and ground state.", "r²SCAN can give a metal moments that are too large, or that the real one lacks, and can choose the wrong order."], "structure": {"cell": {"a": 3.904, "c": 11.825}, "sites": [["V", "2g", 0, 0, 0.3326], ["Pd", "1c", 0.5, 0.5, 0], ["Pd", "2e", 0, 0.5, 0.5], ["Pd", "2h", 0.5, 0.5, 0.3381], ["Pd", "4i", 0, 0.5, 0.1769], ["In", "1a", 0, 0, 0]], "relaxed_in": "r²SCAN", "starting_structure": "a calculated one from the Alexandria database"}, "values": {"mean_charges_e": {"V": 1.29, "Pd": -0.38, "In": 0.82}, "charges_of_unlike_sites_e": {"Pd1": -0.33, "Pd2": -0.41, "Pd3": -0.39, "Pd4": -0.37}, "mean_basin_volumes_Å3": {"V": 10.1, "Pd": 16.2, "In": 14.6}}, "ground_state": {"method": "r²SCAN", "program": "our DFT code", "energy_above_hull_meV_per_atom": 2, "magnetic_order": "antiferromagnetic"}, "run_times": {"this_property": ["Our DFT code, r²SCAN single point with Bader charges (24 atoms, 294 k-points, spin-polarised): 2.1 min on 16 vCPUs (AMD EPYC)."]}}